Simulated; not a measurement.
{"formula": "SiTe2", "space_group": "P2_1/c", "property": "band gap under pressure", "method": {"name": "r²SCAN+rVV10, from cells of slightly less and more volume with the shape and atoms relaxed, at 0 K", "program": "dft", "known_error": "In our tests of r²SCAN on nine mostly stiff crystals without moments, the gap's dE/d ln V was on average 1.0 eV from the measured one and its dE/dP 7 meV per GPa, though a soft crystal's error per GPa can be many times that."}, "notes": ["Its molecules, chains or layers are only weakly bound to one another, so the modulus, and any slope per GPa, is rough.", "The slopes leave out spin–orbit coupling, which can change them.", "The remaining notes are on the crystal's structure and ground state.", "Without spin–orbit coupling, a narrow gap in r²SCAN+rVV10 of a compound of Sb, Te, Hg or Tl can be too wide as well as too narrow.", "With spin–orbit coupling a gap in r²SCAN+rVV10 is usually too narrow, so it needn't be nearer the real one than the gap without."], "structure": {"cell": {"a": 6.697, "b": 9.222, "c": 6.615, "beta": 98.33}, "sites": [["Si", "4e", 0.1218, 0.1346, 0.1179], ["Te", "4e", 0.2521, 0.6063, 0.5048], ["Te", "4e", 0.2538, 0.132, 0.4941]], "relaxed_in": "r²SCAN+rVV10", "starting_structure": "a guess, made by putting other elements into another crystal's structure, and relaxing or resizing it with learned potentials"}, "values": {"gap_slope_with_pressure_meV_per_GPa": -273, "gap_slope_with_log_volume_eV": 3.95, "least_direct_gap_slope_with_log_volume_eV": 2.03, "hydrostatic_bulk_modulus_GPa": 14.5}, "ground_state": {"method": "r²SCAN+rVV10", "program": "dft", "energy_above_hull_meV_per_atom": 7, "band_gap_eV": 0.96, "band_gap_with_spin_orbit_eV": 0.79, "magnetic_order": "none"}, "notes_on_the_results": {"notes": ["With 2% less and more volume (steps of 0.02 in ln V), and the shape and atoms relaxed, the pressure changes by +0.31 and −0.27 GPa, which is a bulk modulus of 14.5 GPa. Each 1% of volume changes a by 0.41%, b by 0.38% and c by 0.19%, and the angles too.", "The r²SCAN+rVV10 gap changes by −79 meV when squeezed and by +79 meV when stretched, so dE/d ln V is 3.95 eV and dE/dP is −273.1 meV per GPa.", "The least direct gap changes by −40 meV when squeezed and by +41 meV when stretched, so its dE/d ln V is 2.03 eV and its dE/dP is −140.0 meV per GPa.", "The remaining notes are on the crystal's structure and ground state.", "The crystal lies 7 meV per atom above another structure of this formula, one built by analogy with a form of SiS₂, in space group P2_1/c too, whose strongest bonds, judged by their lengths, form a three-dimensional network."]}, "run_times": {"this_property": ["r²SCAN+rVV10 relaxation in a fixed cell, 9 runs (12 atoms, 96 k-points): from 10 s (1 step) to 37 s (3 steps) on 16 vCPUs, summing to 3.6 min.", "r²SCAN+rVV10 single point with band energies, 3 runs (12 atoms, bands at 58 k-points): from 10 s (24 k-points) to 14 s (60 k-points) on 16 vCPUs (AMD EPYC), summing to 35 s.", "Together these used 67 vCPU-minutes."]}}